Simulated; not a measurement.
{"formula": "Ta4Nb5In", "space_group": "P4/mmm", "property": "surface energy and work function", "of": {"face": "(1 0 1)", "termination": "TaNb, with TaNb at 0.64 Å and NbIn at 1.31 Å beneath it as cut"}, "method": {"name": "r²SCAN on a slab", "program": "dft", "known_error": "In our r²SCAN tests, work functions were 0.2 eV too low on average and up to 0.7 (37 faces of 16 crystals), and five elements' mean surface energies within 21% of measurement; compounds' are untested."}, "notes": ["The surface stress is rough: in our test on one face of a metal, it went from 0.8 to 1.9 N/m with the mesh and the thickness.", "The cut breaks 28.7 Ta–Nb (2.82 to 2.91 Å), 10.7 Nb–Nb (3.36 to 3.49 Å), 9.0 Ta–Ta (3.21 to 3.36 Å), 7.2 Nb–In (2.94 Å) and 1.8 In–In (3.36 Å) bonds per nm², for the two new faces together.", "The slab is bare and stoichiometric. A learned potential (PET-OMat) chose its cut and starting positions, from which r²SCAN relaxed it. A reconstruction may have been missed, and no other thickness was tried.", "The values leave out spin–orbit coupling."], "structure": {"cell": {"a": 3.356, "c": 16.293}, "sites": [["Ta", "2g", 0, 0, 0.0984], ["Ta", "2g", 0, 0, 0.2995], ["Nb", "1c", 0.5, 0.5, 0], ["Nb", "2h", 0.5, 0.5, 0.2015], ["Nb", "2h", 0.5, 0.5, 0.393], ["In", "1b", 0, 0, 0.5]], "relaxed_in": "r²SCAN", "starting_structure": "a calculated one from the Alexandria database", "slab": {"atoms": 40, "thickness_A": 13.1, "surface_cell": {"a": 3.36, "b": 16.64, "gamma": 90.0}}}, "values": {"surface_energy_J_per_m2": 2.4, "work_function_eV": 3.76, "tensile_surface_stress_averaged_over_directions_N_per_m": 1.6, "outer_atoms_move_out_from_slab_middle_A": {"Nb": -0.32, "Ta": -0.36}}, "ground_state": {"method": "r²SCAN", "program": "dft", "energy_above_hull_meV_per_atom": 37, "magnetic_order": "none"}, "run_times": {"this_property": ["The learned potential PET-OMat, first guess at the structure, which DFT may not use (10 atoms): 9 s on 4 vCPUs (AMD EPYC).", "The learned potential PET-OMat, screening and relaxations of candidate slabs, 3 runs (at most 112 atoms): from 29 s (1 face) to 3.2 min (15 faces) on 16 vCPUs (AMD EPYC), summing to 4.5 min.", "r²SCAN relaxation in a fixed cell, 3 runs (cell with vacuum): from 18 s (10 atoms, 121 k-points, 4 steps) to 2.9 min (40 atoms, 33 k-points, 9 steps) on 16 vCPUs (Intel Xeon), summing to 5.0 min.", "r²SCAN single point (10 atoms, 289 k-points, cell with vacuum): 46 s on 4 vCPUs (Intel Xeon).", "r²SCAN single point, 5 runs: from 17 s (10 atoms, 1,156 k-points) to 2.3 min (40 atoms, 68 k-points, cell with vacuum) on 16 vCPUs (Intel Xeon), summing to 5.3 min.", "Together these used 4.0 vCPU-hours.", "These runs were for 3 cuts of its faces together."]}}